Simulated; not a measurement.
{"formula": "Ba3Sr2Pd3", "space_group": "Cm", "property": "electric field gradients and quadrupole couplings", "method": {"name": "r²SCAN", "program": "our DFT code", "known_error": "In our tests on 74 crystals, 83 quadrupole couplings of various elements lay typically 10% from the measured ones, and within 25% four times in five, though small ones can be far off."}, "notes": ["The gradients are for atoms at rest. Vzz is the tensor's principal value of largest size. A coupling is the size of eQVzz/h, for the isotope's tabulated quadrupole moment Q (Stone, IAEA, INDC(NDS)-0833, 2021). A site's number counts its element's sites in the structure's order."], "caution": "Some of these results are doubtful; see the notes after them.", "structure": {"cell": {"a": 14.302, "b": 6.194, "c": 15.259, "beta": 91.03}, "sites": [["Ba", "2a", 0, 0, 0], ["Ba", "2a", 0.0074, 0, 0.2635], ["Ba", "2a", 0.1027, 0, 0.761], ["Ba", "2a", 0.3032, 0, 0.1315], ["Ba", "2a", 0.396, 0, 0.4574], ["Ba", "2a", 0.8045, 0, 0.632], ["Sr", "2a", 0.1168, 0, 0.4973], ["Sr", "2a", 0.3816, 0, 0.818], ["Sr", "2a", 0.7211, 0, 0.9495], ["Sr", "2a", 0.7296, 0, 0.3159], ["Pd", "2a", 0.2076, 0, 0.9403], ["Pd", "2a", 0.2156, 0, 0.3247], ["Pd", "2a", 0.2717, 0, 0.6356], ["Pd", "2a", 0.8359, 0, 0.1325], ["Pd", "2a", 0.8944, 0, 0.8248], ["Pd", "2a", 0.9098, 0, 0.4428]], "relaxed_in": "r²SCAN", "starting_structure": "a calculated one from the Alexandria database"}, "values": {"sites": {"Ba1": {"Vzz_1e21_V_per_m2": -7.59, "asymmetry": 0.02, "Vzz_axis": "towards a neighbouring Pd", "isotope": "137Ba", "quadrupole_coupling_size_MHz": 43.3, "highest_NQR_line_MHz": 21.7}, "Ba2": {"Vzz_1e21_V_per_m2": -8.58, "asymmetry": 0.27, "Vzz_axis": "towards a neighbouring Pd", "isotope": "137Ba", "quadrupole_coupling_size_MHz": 48.9, "highest_NQR_line_MHz": 24.8}, "Ba3": {"Vzz_1e21_V_per_m2": -6.86, "asymmetry": 0.33, "Vzz_axis": "towards a neighbouring Pd", "isotope": "137Ba", "quadrupole_coupling_size_MHz": 39.1, "highest_NQR_line_MHz": 19.9}, "Ba4": {"Vzz_1e21_V_per_m2": 6.54, "asymmetry": 0.59, "Vzz_axis": "along a", "isotope": "137Ba", "quadrupole_coupling_size_MHz": 37.3, "highest_NQR_line_MHz": 19.7}, "Ba5": {"Vzz_1e21_V_per_m2": -4.21, "asymmetry": 0.86, "Vzz_axis": "along b (towards a neighbouring Pd)", "isotope": "137Ba", "quadrupole_coupling_size_MHz": 24.0, "highest_NQR_line_MHz": 13.4}, "Ba6": {"Vzz_1e21_V_per_m2": 5.06, "asymmetry": 0.72, "Vzz_axis": "at 81° to its shortest bond (to Pd)", "isotope": "137Ba", "quadrupole_coupling_size_MHz": 28.9, "highest_NQR_line_MHz": 15.6}, "Sr1": {"Vzz_1e21_V_per_m2": -5.85, "asymmetry": 0.78, "isotope": "87Sr", "quadrupole_coupling_size_MHz": 43.2, "highest_NQR_line_MHz": 6.83}, "Sr2": {"Vzz_1e21_V_per_m2": -4.29, "asymmetry": 0.42, "isotope": "87Sr", "quadrupole_coupling_size_MHz": 31.7, "highest_NQR_line_MHz": 5.2}, "Sr3": {"Vzz_1e21_V_per_m2": -4.14, "asymmetry": 0.34, "isotope": "87Sr", "quadrupole_coupling_size_MHz": 30.5, "highest_NQR_line_MHz": 5.04}, "Sr4": {"Vzz_1e21_V_per_m2": -4.13, "asymmetry": 0.26, "isotope": "87Sr", "quadrupole_coupling_size_MHz": 30.4, "highest_NQR_line_MHz": 5.05}, "Pd1": {"Vzz_1e21_V_per_m2": 3.13, "asymmetry": 0.21, "isotope": "105Pd", "quadrupole_coupling_size_MHz": 50.0, "highest_NQR_line_MHz": 14.9}, "Pd2": {"Vzz_1e21_V_per_m2": -1.72, "asymmetry": 0.78, "isotope": "105Pd", "quadrupole_coupling_size_MHz": 27.4, "highest_NQR_line_MHz": 7.51}, "Pd3": {"Vzz_1e21_V_per_m2": -2.78, "asymmetry": 0.07, "isotope": "105Pd", "quadrupole_coupling_size_MHz": 44.4, "highest_NQR_line_MHz": 13.3}, "Pd4": {"Vzz_1e21_V_per_m2": 2.01, "asymmetry": 0.26, "isotope": "105Pd", "quadrupole_coupling_size_MHz": 32.1, "highest_NQR_line_MHz": 9.51}, "Pd5": {"Vzz_1e21_V_per_m2": 3.69, "asymmetry": 0.09, "isotope": "105Pd", "quadrupole_coupling_size_MHz": 58.9, "highest_NQR_line_MHz": 17.6}, "Pd6": {"Vzz_1e21_V_per_m2": -4.98, "asymmetry": 0.01, "isotope": "105Pd", "quadrupole_coupling_size_MHz": 79.5, "highest_NQR_line_MHz": 23.9}}}, "ground_state": {"method": "r²SCAN", "program": "our DFT code", "energy_above_hull_meV_per_atom": 91, "magnetic_order": "none"}, "notes_on_the_results": {"notes": ["The gradient at Pd1, Pd2, Pd3, Pd4, Pd5 and Pd6 is what is left of large parts that cancel. In our repeats of gradients over 0.3 × 10²¹ V/m² that passed our other checks, our DFT code's and VASP's sizes differed by over a quarter at 3 of 36 sites of Pd and 12 of 55 of Pt.", "At Sr1, Sr2, Sr3, Sr4, Pd1, Pd2, Pd3, Pd4, Pd5 and Pd6, a coarser mesh of k-points may change the gradient by up to a quarter, or by 0.04 × 10²¹ V/m² where it is small.", "Where the asymmetry is near 1, Vzz's sign and axis say little."]}, "run_times": {"this_property": ["Our DFT code, r²SCAN single point with electric field gradients, 2 runs (16 atoms): 62 s (128 k-points) and 2.0 min (324 k-points) on 16 vCPUs (Intel Xeon)."]}}